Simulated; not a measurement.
{"formula": "CsGdBeS3", "space_group": "Cmcm", "property": "relaxed structure and formation energy", "method": {"name": "r²SCAN+rVV10", "program": "dft"}, "notes": ["A learned potential took the relaxation's first steps, and DFT finished it. No distortion of lower symmetry was looked for, except any that an order of spins or orbitals brings, so the crystal may be unstable against one.", "The hull is built from a list of measured and predicted phases of these elements, in the same method. Most of those were relaxed by a learned potential and then loosely by DFT, which in a few left the potential's cell as it was.", "A label such as S1 counts that element's sites, in the structure's order.", "Our list of phases has no other structure of this formula, so none was compared.", "Its gap is called direct or indirect in the zone of the magnetic cell, which is twice as large as the crystal's primitive cell and folds its bands.", "The gap in r²SCAN+rVV10 is typically 20 to 30% too narrow, by our tests.", "r²SCAN+rVV10 can choose the wrong magnetic order, or give one to a crystal that really has none."], "values": {"formation_energy_eV_per_atom": -1.798, "energy_above_hull_meV_per_atom": 41, "cohesive_energy_eV_per_atom": 4.83, "band_gap_eV": 2.96, "gap_is_direct": false, "least_direct_gap_eV": 3.03, "density_g_per_cm3": 4.19, "volume_Å3_per_atom": 26.13, "magnetic_order": "antiferromagnetic", "kind_of_order_is_decided_in_this_method": true, "net_moment_μB_per_formula_unit": 0.0, "dimensions_of_bonding": 3, "is_polar": false, "nearest_neighbours_Å": {"Be–S": 2.08, "Gd–S": 2.71, "Cs–S": 3.51}, "neighbours": {"Cs": "8 S (4 at 3.51, 2 at 3.52 and 2 at 3.93 Å), 2 Be at 3.89 Å and 2 Cs at 3.92 Å [1 more S at 4.69 Å]", "Gd": "6 S (2 at 2.71 and 4 at 2.74 Å) [GdS₆ octahedron, angles 82 to 98°]", "Be": "4 S (2 at 2.08 and 2 at 2.37 Å, the nearest two 119° apart) [BeS₄ tetrahedron, uneven bonds, angles 107 to 119°]", "S1": "2 Be at 2.37 Å (112° apart), 2 Gd at 2.71 Å and 2 Cs at 3.52 Å", "S2": "1 Be at 2.08 Å, 2 Gd at 2.74 Å and 3 Cs (2 at 3.51 and 1 at 3.93 Å)"}, "shortest_distances_of_other_pairs_Å": {"Gd–Be": 3.34, "Gd–Gd": 3.92, "Be–Be": 3.92}, "lowest_mixture_of_other_formulas": [{"formula": "CsGdS2", "space_group": "P6_3/mmc", "share_of_atoms": 0.667, "formation_energy_eV_per_atom": -2.139}, {"formula": "BeS", "space_group": "F-43m", "share_of_atoms": 0.333, "formation_energy_eV_per_atom": -1.237, "structure_is_from": "the Materials Project"}], "energy_above_that_mixture_meV_per_atom": 41}, "structure": {"cell": {"a": 3.923, "b": 15.226, "c": 10.497}, "sites": [["Cs", "4c", 0, 0.2644, 0.25], ["Gd", "4a", 0, 0, 0], ["Be", "4c", 0, 0.5435, 0.25], ["S", "4c", 0, 0.9562, 0.25], ["S", "8f", 0, 0.3867, 0.5796]], "relaxed_in": "r²SCAN+rVV10", "before_relaxation": {"source": "a calculated one from the Open Quantum Materials Database", "space_group": "Cmcm", "cell": {"a": 3.937, "b": 15.525, "c": 10.559}, "sites": [["Cs", "4c", 0, 0.2614, 0.25], ["Gd", "4a", 0, 0, 0], ["Be", "4c", 0, 0.5404, 0.25], ["S", "4c", 0, 0.9549, 0.25], ["S", "8f", 0, 0.3895, 0.5814]]}}, "notes_on_the_results": {"notes": ["Through its 6 S, Gd shares edges with 2 Gd and 4 Be, and corners with 2 Gd (Gd–S–Gd 151°). Through its 4 S, Be shares edges with 4 Gd, and corners with 2 Be (Be–S–Be 112°). That count leaves out Cs.", "The formation energy is relative to bcc Cs, ferromagnetic hcp Gd, hcp Be and orthorhombic S₈."], "on_the_method": {"known_error": "On compounds with a large volume per atom in our tests, it missed measured formation enthalpies by 0.06 eV per atom and volumes by 1.7% on average. Its competing phases and elements may have used any of our builds. Put on one zero, their energies agreed within 0.13 meV per atom in nine of ten, but about one magnetic run in fifty ended in another state."}}, "run_times": {"relaxation_and_ground_state": ["The learned potential PET-OMat, first guess at the structure, which DFT may not use (12 atoms): 17 s on 4 vCPUs (AMD EPYC).", "r²SCAN+rVV10 single point, 3 runs (12 atoms, 48 k-points, spin-polarised): from 19 s (light settings) to 37 s on 4 vCPUs (Intel Xeon), summing to 77 s.", "r²SCAN+rVV10 single point, 11 runs (spin-polarised): from 5 s (12 atoms, 48 k-points, light settings) to 60 s (24 atoms, 72 k-points) on 16 vCPUs, summing to 3.0 min.", "r²SCAN+rVV10 relaxation (12 atoms, 48 k-points, spin-polarised, 5 steps): 18 s on 16 vCPUs (Intel Xeon).", "r²SCAN+rVV10 single point with band energies, 2 runs (24 atoms, 72 k-points, spin-polarised): 43 s (bands at 22 k-points) and 82 s (bands at 63 k-points) on 16 vCPUs (Intel Xeon).", "Together these used 93 vCPU-minutes."]}}